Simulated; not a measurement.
{"formula": "ScO", "space_group": "P6_3/m", "property": "electric field gradients and quadrupole couplings", "method": {"name": "r²SCAN", "program": "dft", "known_error": "In our tests on 74 crystals, 83 quadrupole couplings of various elements lay typically 10% from the measured ones, and within 25% four times in five, though small ones can be far off."}, "notes": ["The gradients are for atoms at rest. Vzz is the tensor's principal value of largest size. A coupling is the size of eQVzz/h, for the isotope's tabulated quadrupole moment Q (Stone, IAEA, INDC(NDS)-0833, 2021)."], "caution": "Some of these results are doubtful; see the notes after them.", "values": {"sites": {"Sc": {"Vzz_1e21_V_per_m2": 3.78, "asymmetry": 0.48, "Vzz_axis": "at right angles to c", "isotope": "45Sc", "quadrupole_coupling_size_MHz": 20.1, "highest_NQR_line_MHz": 4.2}, "O": {"Vzz_1e21_V_per_m2": 1.25, "asymmetry": 0.28, "isotope": "17O", "quadrupole_coupling_size_MHz": 0.776, "highest_NQR_line_MHz": 0.229}}}, "structure": {"cell": {"a": 8.03, "c": 3.519}, "sites": [["Sc", "6h", 0.1262, 0.4406, 0.25], ["O", "6h", 0.0308, 0.6584, 0.25]], "relaxed_in": "r²SCAN", "starting_structure": "a calculated one from the Alexandria database"}, "ground_state": {"method": "r²SCAN", "program": "dft", "energy_above_hull_meV_per_atom": 115, "magnetic_order": "none"}, "notes_on_the_results": {"notes": ["At O, a coarser mesh of k-points may change the gradient by up to a quarter, or by 0.04 × 10²¹ V/m² where it is small.", "The remaining notes are on the crystal's structure and ground state.", "Another structure of this formula, one from the Materials Project in space group Fm-3m, lies 17 meV per atom below the crystal."]}, "run_times": {"this_property": ["r²SCAN single point with electric field gradients (12 atoms, 1,152 k-points): 15 s on 16 vCPUs (Intel Xeon).", "r²SCAN single point with electric field gradients (12 atoms, 504 k-points): 26 s on 4 vCPUs (Intel Xeon).", "Together these used 5.7 vCPU-minutes."]}}